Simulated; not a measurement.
{"formula": "Ga8SbAs7", "space_group": "F-43m", "property": "core-level shift in X-ray photoemission", "of": {"line": "Ga 2p", "reference": "gallium, in space group 64"}, "method": {"name": "r²SCAN without spin–orbit coupling, with a core electron taken out of one atom in a supercell of 64 atoms, and the valence electrons relaxed (ΔSCF). Our own script subtracts the reference crystal's result", "program": "VASP 6.6.1, with our DFT code and pydefect 0.10.1 for a charged supercell's images", "known_error": "In our tests on 31 lines of mostly covalent crystals with a gap and no oxygen or halogen, it missed the measured shifts by 0.3 eV on average, usually too high, and by about 0.9 in diamond, AlN and ZnS, while in ionic oxides most shifts were about 1 eV too high."}, "notes": ["The hole leaves the supercell charged. The screening part includes a correction of +0.14 eV for its periodic images, with the electrons' permittivity of 12.4 that our DFT code gives in r²SCAN.", "Counted from the valence band's top, as the known error's measurements of such crystals are too, a shift tells as much of that top as of the atom's charge. Counted from the Fermi level, as most spectra are, the line would lie higher by up to that top's real distance from the conduction band. The top is r²SCAN's, whose error differs between kinds of state, so a small shift between two crystals with unlike tops may be the functional's.", "If the valence band's top is mainly of the p states of Sb, spin–orbit coupling would raise it, and the shift with it, by tenths of an eV.", "The sites of Ga are numbered as the structure lists them, and a value without a site is the mean over its atoms.", "A positive shift is a higher binding energy than the reference's. The initial-state part is from the level's depth in the ground state, and the screening part is positive where the hole is screened less well than in the reference. Satellites, vibrations and surfaces are left out.", "The level's depth is from the crystal's own cell, and the screening part from two runs of the supercell with the same settings, with the hole and without. There the hole's atom is a species of its own, and the others may have softer PAW files.", "The reference was calculated at its measured structure.", "The remaining notes are on the crystal's structure and ground state.", "With spin–orbit coupling a gap in r²SCAN is usually too narrow, so it needn't be nearer the real one than the gap without."], "caution": "The crystal's structure or ground state is in some doubt; see the notes after the results.", "values": {"binding_energy_from_the_valence_band_top_eV": 1116.76, "binding_energy_shift_eV": 0.36, "initial_state_part_eV": -0.19, "screening_part_eV": 0.55, "binding_energy_from_the_valence_band_top_by_site_eV": {"Ga1": 1116.65, "Ga2": 1116.87}, "binding_energy_shift_by_site_eV": {"Ga1": 0.25, "Ga2": 0.47}, "initial_state_part_by_site_eV": {"Ga1": -0.26, "Ga2": -0.11}, "screening_part_by_site_eV": {"Ga1": 0.52, "Ga2": 0.58}, "counted_from": "the valence band's top", "reference_counted_from": "the Fermi level"}, "structure": {"cell": {"a": 11.455}, "sites": [["Ga", "16e", 0.1295, 0.1295, 0.1295], ["Ga", "16e", 0.6247, 0.6247, 0.6247], ["Sb", "4a", 0, 0, 0], ["As", "4b", 0.5, 0.5, 0.5], ["As", "24g", 0.0001, 0.25, 0.25]], "relaxed_in": "r²SCAN", "starting_structure": "an ordered model of a disordered alloy, made by putting other elements into a structure from the Materials Project or the Crystallography Open Database and relaxing it with the learned potential PET-OMat"}, "ground_state": {"method": "r²SCAN", "program": "our DFT code", "energy_above_hull_meV_per_atom": 18, "magnetic_order": "none"}, "notes_on_the_results": {"notes": ["The remaining notes are on the crystal's structure and ground state.", "Without spin–orbit coupling, a narrow gap in r²SCAN of a compound of Sb, Te, Hg or Tl can be too wide as well as too narrow."]}, "run_times": {"this_property": ["Our DFT code, r²SCAN DFPT permittivity and Born charges with their ground state (16 atoms, 5×5×5 k-mesh, further k-points of its own for the field's response): 70 s on 16 vCPUs (AMD EPYC).", "pydefect, image-charge correction: 2 s on 4 vCPUs (Intel Xeon).", "Its runs, timed or not, include those on its reference."]}}